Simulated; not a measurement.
{"formula": "RuOCl2", "space_group": "Immm", "property": "a calculation that gave no result", "of": {"calculation": "magnetocrystalline anisotropy", "settings": {"functional": "r2SCAN", "self-consistent": false}}, "method": {"name": "magnetocrystalline anisotropy, for the crystal as relaxed in r²SCAN+rVV10", "program": "dft"}, "notes": ["The remaining notes are on the crystal's structure and ground state.", "Without a U, the gap in r²SCAN+rVV10 of a compound with moments on an open d shell can be several times too narrow.", "r²SCAN+rVV10 can choose the wrong magnetic order, or give one to a crystal that really has none."], "caution": "The crystal's structure or ground state is in some doubt; see the notes after the results.", "structure": {"cell": {"a": 3.533, "b": 3.662, "c": 11.233}, "sites": [["Ru", "2a", 0, 0, 0], ["O", "2d", 0.5, 0, 0.5], ["Cl", "4j", 0.5, 0, 0.1432]], "relaxed_in": "r²SCAN+rVV10", "starting_structure": "a calculated one from the Materials Project"}, "ground_state": {"method": "r²SCAN+rVV10", "program": "dft", "energy_above_hull_meV_per_atom": 0, "magnetic_order": "antiferromagnetic"}, "notes_on_the_results": {"notes": ["The anisotropy is not settled, since second variation couldn't be solved, and self-consistent runs alone aren't made for an order of so low a symmetry. The finest k-mesh has 108 points, with a smearing of 0.05 eV.", "The remaining notes are on the crystal's structure and ground state.", "The ground state leaves out spin–orbit coupling, which is strong on Ru, and can change or remove the moments, and with them the order and any gap."]}, "run_times": {"this_calculation": ["r²SCAN single point with force-theorem magnetic anisotropy, stopped by an error (8 atoms, 108 k-points, spin-polarised): 13 s on 16 vCPUs (AMD EPYC).", "r²SCAN single point (8 atoms, 108 k-points, spin-polarised): 21 s on 4 vCPUs (AMD EPYC).", "pymatgen, Ewald sums of magnetic dipoles: 1 s on 4 vCPUs (AMD EPYC).", "Together these used 4.9 vCPU-minutes."]}}